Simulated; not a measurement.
{"formula": "AgAl2O2(AsO4)", "space_group": "C2/c", "property": "spin–orbit splittings at the band edges", "method": {"name": "r²SCAN with spin–orbit coupling", "program": "dft", "known_error": "In our tests on 11 semiconductors with no atom heavier than tellurium, r²SCAN's split-off energies were typically 5% under the measured ones (in Carrier and Wei, arXiv:cond-mat/0403409), while its gaps are usually too narrow, and its spin splittings have had only one test against measurement (Sakano et al., arXiv:1205.3005)."}, "notes": ["The bands, and so the gap, were made self-consistent with spin–orbit coupling, with no atom moved.", "The crystal has an inversion, which with time reversal keeps every level twofold, so no band's spins are split.", "Coordinates of k are in the reciprocal axes of the conventional cell.", "The remaining notes are on the crystal's structure and ground state.", "r²SCAN puts Cu's and Ag's filled d levels too high, so such a compound's gap is typically 0.8 to 1.5 eV too narrow, and can close."], "structure": {"cell": {"a": 8.638, "b": 11.005, "c": 5.808, "beta": 114.14}, "sites": [["Ag", "4e", 0, 0.1026, 0.25], ["Al", "8f", 0.1266, 0.426, 0.1594], ["As", "4e", 0, 0.8036, 0.25], ["O", "8f", 0.0926, 0.2744, 0.0193], ["O", "8f", 0.1196, 0.4504, 0.4594], ["O", "8f", 0.1376, 0.1006, 0.7024]], "relaxed_in": "r²SCAN", "starting_structure": "a calculated one from the Alexandria database"}, "values": {"r²SCAN_gap_without_the_coupling_eV": 2.6, "r²SCAN_gap_with_the_coupling_eV": 2.56, "valence_top_at": "near k = (0, 0.67, 0.08)", "conduction_bottom_at": "Γ", "valence_spin_splitting_meV": 0, "valence_spin_splitting_coefficient_α_eV_Å": 0, "conduction_spin_splitting_meV": 0, "conduction_spin_splitting_coefficient_α_eV_Å": 0}, "ground_state": {"method": "r²SCAN", "program": "dft", "energy_above_hull_meV_per_atom": 70, "magnetic_order": "none"}, "notes_on_the_results": {"notes": ["Without the coupling, neither edge is a threefold level that lies clear of the other bands, so no split-off energy is given."]}, "run_times": {"this_property": ["r²SCAN+SOC single point with band energies (20 atoms, 36 k-points, with a search for the band edges over many further k-points): 14 s on 16 vCPUs (AMD EPYC)."]}}